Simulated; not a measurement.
{"formula": "ZnSnAs2", "space_group": "I-42d", "property": "quasiparticle band gap", "method": {"name": "G₀W₀ from r²SCAN, without phonons or spin–orbit coupling, but for the values that name the coupling", "program": "dft", "known_error": "In our tests on 16 semiconductors with heavy atoms, none an oxide, G₀W₀ from r²SCAN missed the measured band gap by 0.2 eV on average without spin–orbit coupling, and by 0.13 with it."}, "notes": ["For the gap with spin–orbit coupling, each band edge is moved as the coupling moves it in r²SCAN.", "The DFT code gives the quasiparticle levels, and our own scripts extrapolate them in plane waves and k-points and interpolate them onto a denser mesh of k-points.", "The remaining notes are on the crystal's structure and ground state.", "The ground state's two gaps alone don't show whether spin–orbit coupling has inverted the bands."], "values": {"band_gap_eV": 0.68, "gap_type": "direct", "valence_top_at": "Γ", "conduction_bottom_at": "Γ", "least_direct_gap_eV": 0.68, "numerical_error_eV": 0.06, "quasiparticle_weight_at_valence_top": 0.74, "quasiparticle_weight_at_conduction_bottom": 0.75, "gap_between_the_same_states_in_r²SCAN_eV": 0.39, "gap_between_the_same_states_with_bare_exchange_eV": 5.3, "band_gap_with_spin_orbit_eV": 0.58, "least_direct_gap_with_spin_orbit_eV": 0.58}, "measured": ["The measured band gap is 0.75 eV, at an unstated temperature, taken here to be of the form with space group I-42d (quoted by Ghosh et al., arXiv:2401.16805, 2024).", "A measured gap includes the effects of vibrations and of spin–orbit coupling, which usually narrow it, and an optical one is lower again by the exciton's binding. Where the gap is indirect, a value that isn't said to be direct or indirect may be the lowest direct gap.", "Measured: band gap 0.67 eV.", "Measured: band gap 0.7 eV.", "Measured: band gap 0.7 eV (polycrystal, thermal gap from Arrhenius slope of high-temperature conductivity).", "Measured: band gap 0.73 eV (chalcopyrite, at Γ).", "Measured: band gap 0.73 eV."], "structure": {"cell": {"a": 5.84, "c": 11.715}, "sites": [["Zn", "4a", 0, 0, 0], ["Sn", "4b", 0, 0, 0.5], ["As", "8d", 0.2262, 0.25, 0.125]], "relaxed_in": "r²SCAN+rVV10", "starting_structure": "a measured one from the Crystallography Open Database"}, "ground_state": {"method": "r²SCAN+rVV10", "program": "dft", "energy_above_hull_meV_per_atom": 0, "band_gap_eV": 0.37, "band_gap_with_spin_orbit_eV": 0.27, "magnetic_order": "none"}, "notes_on_the_results": {"notes": ["G₀W₀ starts from r²SCAN without rVV10, whose gap on this structure is 0.39 eV.", "On 75 k-points, with the screening and the empty bands cut off at 100 eV, G₀W₀'s gap is an unconverged 0.75 eV. Extrapolating the mesh, from 32 and 75 points, changes that by +0.03 eV. Extrapolating the basis, by runs with harder PAW files and cutoffs of up to 260 eV on a coarser mesh, and by a remainder that is fitted to higher cutoffs in small cells, changes it by −0.10 eV. The numerical error is about ±0.06 eV, mostly from the basis.", "With the coupling, r²SCAN's least direct gap is 0.29 eV. Its bands are taken not to be inverted, since the states on the gap's two sides don't exchange their weights on the elements."]}, "run_times": {"this_property": ["G₀W₀@r²SCAN quasiparticle energies with their ground state, 4 runs (8 atoms): from 40 s (4 k-points, 510 bands, 100 eV screening cutoff) to 4.9 min (32 k-points, 510 bands, 100 eV screening cutoff) on 4 vCPUs (Intel Xeon), summing to 10 min.", "G₀W₀@r²SCAN quasiparticle energies with their ground state, 2 runs (8 atoms): 6.5 min (75 k-points, 510 bands, 100 eV screening cutoff) and 11 min (4 k-points, 1,974 bands, 260 eV screening cutoff) on 16 vCPUs (Intel Xeon).", "r²SCAN+rVV10 single point with band energies, 2 runs (8 atoms, 147 k-points): 14 s (bands at 1 k-point) and 17 s (bands at 11 k-points) on 4 vCPUs (Intel Xeon).", "r²SCAN single point, 2 runs (8 atoms): 10 s (75 k-points) and 15 s (200 k-points) on 4 vCPUs (Intel Xeon).", "r²SCAN single point with band energies, 5 runs (8 atoms): from 8 s (147 k-points, bands at 1 k-point) to 28 s (147 k-points, bands at 70 k-points) on 4 vCPUs (Intel Xeon), summing to 67 s.", "r²SCAN+SOC single point with band energies (8 atoms, 75 k-points, with a search for the band edges): 2.2 min on 16 vCPUs (Intel Xeon).", "r²SCAN+SOC single point with band energies (8 atoms, 75 k-points, bands at 6 k-points): 47 s on 4 vCPUs (Intel Xeon).", "Together these used 6.2 vCPU-hours."]}}